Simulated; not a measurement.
{"formula": "CmBr4", "space_group": "P-1", "property": "one free layer's structure and bands, and the energy to peel it off the crystal", "method": {"name": "r²SCAN+rVV10, with HSE06 for the gap that is marked so", "program": "dft", "known_error": "Layers with moments or a Hubbard U are all but untested against measurement, and in our tests of r²SCAN+rVV10 on others its exfoliation energies lay within the wide scatter of measurements for three crystals and 35% under the one measurement for a fourth, the gaps of 11 monolayers were on average a fifth narrower than tunnelling spectra give on a substrate (which itself narrows them), and the ionisation energies of three dichalcogenides were within 0.15 eV of the usual values on a substrate, so that with the narrow gaps their affinities came out 0.4 to 0.6 eV too large, while wide-gap BN's ionisation energy was 1.5 eV too small. Those tests were all without HSE06."}, "notes": ["Here k is in the reciprocal vectors of the layer's cell.", "The layer's other figures leave out spin–orbit coupling.", "The free layer keeps the order of spins that it has within the crystal, and no other was tried.", "The shortest contact between the crystal's layers is Br–Br.", "The layer was relaxed with about 14 Å of vacuum between its images, keeping its symmetry, and wasn't tested for distortions or unstable vibrations. Its cell is converged to about 0.3% by its stress, with any steps made between relaxations in fixed cells.", "The space group and the ground state are the bulk crystal's, as are the sizes of the errors in the later notes, though their warnings about the method hold for the layer too.", "The remaining notes are on the crystal's structure and ground state.", "Nearly all the compounds of Cm from which the hull is built are copies of like elements' compounds, so a missing competing phase is likelier than usual.", "A partly filled 5f shell has several states in r²SCAN, and a calculation can end in one that is up to 0.1 eV per atom above the lowest, with another gap and another ranking of the magnetic orders.", "The ground state's moments on curium are the spins alone, without the orbital moments that spin–orbit coupling brings. The real moments on curium, and their order, may be quite different, or they may vanish.", "r²SCAN puts the filled 5f levels of curium too high and the empty ones too low, so the real gap may be much wider than r²SCAN's, as it was by 1.5 to 2 eV in our tests of three dioxides.", "r²SCAN+rVV10 can choose the wrong magnetic order, or give one to a crystal that really has none."], "caution": "Some of these results are doubtful; see the notes after them.", "values": {"exfoliation_energy_meV_per_Å2": 10.6, "exfoliation_energy_meV_per_atom": 52, "layer_band_gap_eV": 2.53, "layer_gap_is_direct": null, "layer_least_direct_gap_eV": 2.55, "layer_least_direct_gap_at": "a point near k = (0, 0.2)", "layer_band_gap_hse06_eV": 3.32, "layer_band_gap_with_spin_orbit_eV": 2.44, "layer_ionisation_energy_eV": 7.53, "layer_electron_affinity_eV": 5.01, "layer_magnetic_order": "antiferromagnetic", "layer_thickness_between_outermost_nuclei_Å": 4.02, "layer_strain_when_freed_percent": {"least": -1.5, "greatest": 1.9}, "layer_spacing_in_the_crystal_Å": 6.68, "shortest_contact_between_layers_Å": 3.74}, "structure": {"free_layer": {"layer_group_in_its_standard_setting": "c2/m11", "cell": {"a": 7.257, "b": 7.676, "gamma": 118.21}, "columns": ["element", "x", "y", "height_Å", "moment_within_its_sphere_μB"], "atoms": [["Cm", 0.3418, 0.6835, 0.0, -6.74], ["Cm", 0.6582, 0.3165, 0.0, 6.74], ["Br", 0.497, 0.0, -2.012, 0.0], ["Br", 0.0152, 0.4425, -1.768, 0.0], ["Br", 0.5727, 0.5575, -1.768, 0.0], ["Br", 0.1374, 0.0, -0.692, 0.0], ["Br", 0.8626, 0.0, 0.692, 0.0], ["Br", 0.4273, 0.4425, 1.768, 0.0], ["Br", 0.9848, 0.5575, 1.768, 0.0], ["Br", 0.503, 0.0, 2.012, 0.0]], "relaxed_in": "r²SCAN+rVV10"}, "bulk_crystal": {"cell": {"a": 7.196, "b": 7.428, "c": 7.59, "alpha": 67.28, "beta": 63.6, "gamma": 69.05}, "sites": [["Cm", "2i", 0.1616, 0.006, 0.1853], ["Br", "2i", 0.0749, 0.6966, 0.5782], ["Br", "2i", 0.1436, 0.7404, 0.0109], ["Br", "2i", 0.3362, 0.1062, 0.4724], ["Br", "2i", 0.4209, 0.2613, 0.8595]], "relaxed_in": "r²SCAN+rVV10", "starting_structure": "a guess, made by putting other elements into another crystal's structure, with its cell estimated from like compounds, by learned potentials and a fit to DFT's volumes"}}, "ground_state": {"method": "r²SCAN+rVV10", "program": "dft", "energy_above_hull_meV_per_atom": 26, "magnetic_order": "antiferromagnetic"}, "notes_on_the_results": {"notes": ["The layer's gap comes out indirect, with its valence top at a point near k = (0, 0.25) and its conduction bottom at a point near k = (0.23, −0.11), but by under 0.1 eV, too little for the method to settle.", "In HSE06, by the DFT code, at the same positions and without spin–orbit coupling, the layer's gap is 3.32 eV. The crystal's gap in HSE06 is 3.16 eV.", "In the DFT code's r²SCAN+rVV10, the layer's gap is 2.44 eV with spin–orbit coupling and 2.53 eV without. The run with the coupling was started with the spins along the layer's normal.", "The layer keeps about the crystal's gap, which suggests that its f electrons fill the same orbitals. If they don't, the exfoliation energy may be far off."]}, "run_times": {"this_property": ["r²SCAN+rVV10 single point, 9 runs (10 atoms, spin-polarised): from 42 s to 77 s (both of those: 48 k-points) on 16 vCPUs (Intel Xeon), summing to 7.9 min.", "r²SCAN+rVV10 single point (10 atoms, 16 k-points, spin-polarised, cell with vacuum): 1.8 min on 4 vCPUs (Intel Xeon).", "r²SCAN+rVV10 relaxation in a fixed cell, 9 runs (10 atoms, 12 k-points, spin-polarised, cell with vacuum): from 87 s (3 steps) to 2.3 min (5 steps) on 16 vCPUs (Intel Xeon), summing to 17 min.", "r²SCAN+rVV10 single point with band energies, 5 runs (10 atoms, spin-polarised, cell with vacuum): from 52 s (9 k-points, bands at 12 k-points) to 2.4 min (16 k-points, bands at 62 k-points) on 16 vCPUs (Intel Xeon), summing to 6.4 min.", "HSE06 single point with band energies (10 atoms, 12 k-points, bands at 3 k-points, spin-polarised, cell with vacuum): 5.6 min on 32 vCPUs (Intel Xeon).", "HSE06 single point with band energies (10 atoms, 3×3×3 k-mesh, bands at 4 k-points, spin-polarised): 4.5 min on 16 vCPUs (Intel Xeon).", "PBEsol+U single point, 2 runs (10 atoms, spin-polarised): 12 s (4 k-points, cell with vacuum) and 13 s (8 k-points) on 4 vCPUs (Intel Xeon).", "HSE06 single point (10 atoms, 12 k-points, spin-polarised, cell with vacuum): 5.2 min on 32 vCPUs (Intel Xeon).", "HSE06 single point (10 atoms, 3×3×3 k-mesh, spin-polarised): 4.4 min on 16 vCPUs (Intel Xeon).", "r²SCAN+rVV10+SOC single point with band energies (10 atoms, 9 k-points, bands at 12 k-points, cell with vacuum): 9.2 min on 16 vCPUs (Intel Xeon).", "Together these used 19 vCPU-hours."]}}